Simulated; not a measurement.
{"formula": "CsTbCdSe3", "space_group": "Cmcm", "property": "relaxed structure and ground state", "method": {"name": "PBE0", "program": "our DFT code", "in_general": "The crystal is relaxed with density functional theory in our DFT code, a plane-wave PAW code, using PBE0, a hybrid functional with a quarter of exact exchange, with spin. DFT starts from a learned potential's guess (PET-MAD or PET-OMat) where that lies near the starting structure, and from the starting structure too where the guess goes far. A few collinear magnetic orders are tried wherever a moment survives, and the relaxation keeps the starting symmetry unless such an order lowers it. All this is at 0 K, for perfectly ordered crystals, without zero-point energy, spin–orbit coupling, a Hubbard U or long-range dispersion forces. Here r²SCAN relaxes each crystal first and searches its magnetic orders. PBE0 then relaxes it again on a coarser k-mesh, and its energy is corrected to the usual mesh by the change that r²SCAN shows between the two. In HSE06, where we tested it, that leaves an error of about 2 meV per atom in an insulator, and up to 20 in a metal. Where both functionals give a crystal no moments and a gap of over 0.15 eV, and r²SCAN shows that the coarser mesh displaces its structure, that is corrected in the same way.", "caveats": ["PBE0 is meant for wide gaps. In our tests, those that it put under 5 eV were 0.5 eV too wide on average, though ZnO's and AgCl's were a little too narrow.", "Holding 4f in the core can leave false steps in formation energy against La and Lu, which keep it in the valence. We haven't measured them in PBE0. A frozen 4f shell overstates the lanthanides' contraction. In our r²SCAN tests against measured cells, insulators' volumes were typically 2% too large with Pr or Nd and 1 to 2% too small with Dy to Tm, against 0.5% too large with Y, La or Lu.", "Our PAW files hold the 4f electrons of Tb in the core, as those of a trivalent ion, so its 4f moments and levels are left out unless a method treats that shell by name."]}, "notes": ["Tb is calculated as trivalent, with its 4f electrons held in the core, so their moment and levels are left out. Its PAW file is pslibrary's, regenerated by Quantum ESPRESSO 7.5's atomic code with an added f projector that was set by agreement with VASP.", "Holding 4f in the core can leave false steps in formation energy against La and Lu, which keep it in the valence. We haven't measured them in PBE0. A frozen 4f shell overstates the lanthanides' contraction. In our r²SCAN tests against measured cells, insulators' volumes were typically 2% too large with Pr or Nd and 1 to 2% too small with Dy to Tm, against 0.5% too large with Y, La or Lu."], "values": {"volume_Å3_per_atom": 32.41, "density_g_per_cm3": 5.47, "band_gap_eV": 3.72, "least_direct_gap_eV": 3.72, "magnetic_order_without_4f_moments": "none"}, "structure": {"cell": {"a": 4.294, "b": 16.195, "c": 11.186}, "sites": [["Cs", "4c", 0, 0.2568, 0.25], ["Tb", "4a", 0, 0, 0], ["Cd", "4c", 0, 0.5398, 0.25], ["Se", "4c", 0, 0.9407, 0.25], ["Se", "8f", 0, 0.3828, 0.5468]], "relaxed_in": "PBE0", "starting_structure": "a measured one from the Crystallography Open Database", "before_relaxation": {"space_group": "Cmcm", "cell": {"a": 4.261, "b": 15.832, "c": 11.11}, "sites": [["Cs", "4c", 0, 0.2574, 0.25], ["Tb", "4a", 0, 0, 0], ["Cd", "4c", 0, 0.5416, 0.25], ["Se", "4c", 0, 0.9402, 0.25], ["Se", "8f", 0, 0.3793, 0.546]]}}, "measured": ["Measured at 153 K: a = 4.261 Å, b = 15.832 Å and c = 11.110 Å (Mitchell et al., Inorganic Chemistry, 2003; COD 4313793). The relaxed volume is 3.8% larger. In the measured cell, the relaxed fractional coordinates put every atom within 0.06 Å of its measured place."], "notes_on_the_results": {"notes": ["Relaxed CsTbCdSe₃: space group Cmcm, 12 atoms in the primitive cell, 32.41 Å³ per atom, 5.47 g/cm³", "Neighbours: Cs has 8 Se (2 at 3.67, 4 at 3.86 and 2 at 3.90 Å). Tb has 6 Se (4 at 2.91 and 2 at 2.96 Å) [TbSe₆ octahedron, angles 85 to 95°]. Cd has 4 Se (2 at 2.60 and 2 at 2.68 Å) [CdSe₄ tetrahedron, angles 106 to 122°]. Se1 has 2 Cd at 2.68 Å (106° apart), 2 Tb at 2.96 Å and 2 Cs at 3.67 Å. Se2 has 1 Cd at 2.60 Å, 2 Tb at 2.91 Å and 3 Cs (2 at 3.86 and 1 at 3.90 Å). The shortest Tb–Cd distance is 3.58 Å.", "Formation energy: −1.577 eV per atom, from bcc Cs (space group Im-3m), hcp Tb (space group P6_3/mmc), hcp Cd (space group P6_3/mmc) and trigonal Se (space group P3_121).", "Magnetism: no moments. Tb's 4f moment is left out, since its 4f electrons are held in the core.", "r²SCAN had relaxed the crystal to 32.18 Å³ per atom.", "Band gap (PBE0): 3.72 eV, direct, at Γ. On this structure r²SCAN's gap is 2.66 eV, and direct. PBE0 is meant for wide gaps. In our tests, those that it put under 5 eV were 0.5 eV too wide on average, though ZnO's and AgCl's were a little too narrow."]}, "run_times": {"this_calculation": ["Our DFT code, r²SCAN single point, 4 runs (12 atoms): from 9 s (20 k-points) to 18 s (24 k-points, spin-polarised) on 4 vCPUs (AMD EPYC), summing to 57 s.", "Our DFT code, r²SCAN relaxation (12 atoms, 24 k-points, 5 steps): 18 s on 4 vCPUs (AMD EPYC).", "Our DFT code, PBE0 relaxation (12 atoms, 20 k-points, 4 steps): 7.0 min on 16 vCPUs (AMD EPYC).", "Our DFT code, r²SCAN single point with band energies (12 atoms, 24 k-points, bands at 49 k-points): 7 s on 16 vCPUs (AMD EPYC).", "Our DFT code, r²SCAN single point with band energies (12 atoms, 24 k-points, bands at 4 k-points): 15 s on 4 vCPUs (AMD EPYC).", "Our DFT code, PBE0 single point with band energies (12 atoms, 24 k-points, bands at 1 k-point): 2.8 min on 16 vCPUs (Intel Xeon).", "Together these used 2.7 vCPU-hours."]}}